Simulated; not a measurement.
{"formula": "C10H22Cl6Ga2Se2", "space_group": "P-1", "property": "electric field gradients and quadrupole couplings", "method": {"name": "r²SCAN+rVV10", "program": "dft", "known_error": "In our tests on 74 crystals, 83 quadrupole couplings of various elements lay typically 10% from the measured ones, and within 25% four times in five, though small ones can be far off."}, "notes": ["The gradients are for atoms at rest. Vzz is the tensor's principal value of largest size. A coupling is the size of eQVzz/h, for the isotope's tabulated quadrupole moment Q (Stone, IAEA, INDC(NDS)-0833, 2021). A site's number counts its element's sites in the structure's order.", "Our tests had no ²H. Where water or a CH₃, NH₃ or NH₄ group turns, a measured coupling is an average, and can be far smaller.", "The remaining notes are on the crystal's structure and ground state.", "In a crystal of molecules, the gap in r²SCAN+rVV10 was typically 35 to 45% narrower than by G₀W₀ in our tests."], "structure": {"cell": {"a": 6.145, "b": 7.131, "c": 12.81, "alpha": 86, "beta": 85.42, "gamma": 66.68}, "sites": [["Ga", "2i", 0.2478, 0.4724, 0.1949], ["C", "2i", 0.3087, 0.951, 0.35], ["C", "2i", 0.3065, 0.7907, 0.5315], ["C", "2i", 0.4574, 0.8005, 0.4329], ["C", "2i", 0.4603, 0.9687, 0.2535], ["C", "2i", 0.4875, 0.0961, 0.0257], ["H", "2i", 0.173, 0.8998, 0.3281], ["H", "2i", 0.1738, 0.732, 0.5154], ["H", "2i", 0.212, 0.9423, 0.5633], ["H", "2i", 0.2147, 0.1012, 0.3833], ["H", "2i", 0.3489, 0.9136, 0.9426], ["H", "2i", 0.4156, 0.6906, 0.5921], ["H", "2i", 0.3997, 0.1549, 0.5481], ["H", "2i", 0.4145, 0.9635, 0.7319], ["H", "2i", 0.4183, 0.2325, 0.9743], ["H", "2i", 0.4443, 0.1776, 0.783], ["H", "2i", 0.4556, 0.3509, 0.5996], ["Se", "2i", 0.2501, 0.1439, 0.1452], ["Cl", "2i", 0.0569, 0.7115, 0.0821], ["Cl", "2i", 0.0802, 0.5254, 0.3507], ["Cl", "2i", 0.381, 0.5687, 0.814]], "relaxed_in": "r²SCAN+rVV10", "starting_structure": "a measured one from the Crystallography Open Database"}, "values": {"sites": {"Ga": {"Vzz_1e21_V_per_m2": 3.14, "asymmetry": 0.65, "isotope": "69Ga", "quadrupole_coupling_size_MHz": 13.0, "highest_NQR_line_MHz": 6.92}, "C1": {"Vzz_1e21_V_per_m2": 1.14, "asymmetry": 0.43}, "C2": {"Vzz_1e21_V_per_m2": 0.6, "asymmetry": 0.42}, "C3": {"Vzz_1e21_V_per_m2": 0.8, "asymmetry": 0.78}, "C4": {"Vzz_1e21_V_per_m2": 3.83, "asymmetry": 0.11}, "C5": {"Vzz_1e21_V_per_m2": 3.33, "asymmetry": 0.4}, "H1": {"Vzz_1e21_V_per_m2": 2.69, "asymmetry": 0.04, "isotope": "2H", "quadrupole_coupling_size_MHz": 0.186, "highest_NQR_line_MHz": 0.141}, "H2": {"Vzz_1e21_V_per_m2": 2.8, "asymmetry": 0.02, "isotope": "2H", "quadrupole_coupling_size_MHz": 0.193, "highest_NQR_line_MHz": 0.146}, "H3": {"Vzz_1e21_V_per_m2": 2.79, "asymmetry": 0.03, "isotope": "2H", "quadrupole_coupling_size_MHz": 0.193, "highest_NQR_line_MHz": 0.146}, "H4": {"Vzz_1e21_V_per_m2": 2.68, "asymmetry": 0.04, "isotope": "2H", "quadrupole_coupling_size_MHz": 0.185, "highest_NQR_line_MHz": 0.141}, "H5": {"Vzz_1e21_V_per_m2": 2.71, "asymmetry": 0.04, "isotope": "2H", "quadrupole_coupling_size_MHz": 0.187, "highest_NQR_line_MHz": 0.142}, "H6": {"Vzz_1e21_V_per_m2": 2.82, "asymmetry": 0.01, "isotope": "2H", "quadrupole_coupling_size_MHz": 0.195, "highest_NQR_line_MHz": 0.147}, "H7": {"Vzz_1e21_V_per_m2": 2.76, "asymmetry": 0.03, "isotope": "2H", "quadrupole_coupling_size_MHz": 0.19, "highest_NQR_line_MHz": 0.144}, "H8": {"Vzz_1e21_V_per_m2": 2.72, "asymmetry": 0.03, "isotope": "2H", "quadrupole_coupling_size_MHz": 0.188, "highest_NQR_line_MHz": 0.142}, "H9": {"Vzz_1e21_V_per_m2": 2.67, "asymmetry": 0.06, "isotope": "2H", "quadrupole_coupling_size_MHz": 0.185, "highest_NQR_line_MHz": 0.141}, "H10": {"Vzz_1e21_V_per_m2": 2.69, "asymmetry": 0.04, "isotope": "2H", "quadrupole_coupling_size_MHz": 0.186, "highest_NQR_line_MHz": 0.142}, "H11": {"Vzz_1e21_V_per_m2": 2.73, "asymmetry": 0.03, "isotope": "2H", "quadrupole_coupling_size_MHz": 0.189, "highest_NQR_line_MHz": 0.143}, "Se": {"Vzz_1e21_V_per_m2": -31.0, "asymmetry": 0.71}, "Cl1": {"Vzz_1e21_V_per_m2": 17.6, "asymmetry": 0.09, "Vzz_axis": "towards a neighbouring Ga", "isotope": "35Cl", "quadrupole_coupling_size_MHz": 34.8, "highest_NQR_line_MHz": 17.4}, "Cl2": {"Vzz_1e21_V_per_m2": 18.5, "asymmetry": 0.07, "Vzz_axis": "towards a neighbouring Ga", "isotope": "35Cl", "quadrupole_coupling_size_MHz": 36.5, "highest_NQR_line_MHz": 18.2}, "Cl3": {"Vzz_1e21_V_per_m2": 17.5, "asymmetry": 0.12, "Vzz_axis": "towards a neighbouring Ga", "isotope": "35Cl", "quadrupole_coupling_size_MHz": 34.5, "highest_NQR_line_MHz": 17.3}}}, "ground_state": {"method": "r²SCAN+rVV10", "program": "dft", "energy_above_hull_meV_per_atom": 22, "magnetic_order": "none"}, "notes_on_the_results": {"notes": ["By Löwdin's projections, Cl1's p orbital along the axis of Vzz holds 1.63 electrons, and the two across it 1.92 each on average; Cl2's p orbital along the axis of Vzz holds 1.61 electrons, and the two across it 1.91 each on average; Cl3's p orbital along the axis of Vzz holds 1.62 electrons, and the two across it 1.91 each on average. These counts move charge from anions to cations, so they compare only between sites with like neighbours, and to about 0.03 electron. In our tests such counts followed large changes of a gradient, but not always those of about 10%."]}, "run_times": {"this_property": ["r²SCAN+rVV10 single point with electric field gradients (42 atoms, 90 k-points): 22 s on 16 vCPUs (Intel Xeon).", "r²SCAN+rVV10 single point (42 atoms, 90 k-points): 31 s on 16 vCPUs (Intel Xeon).", "Together these used 14 vCPU-minutes."]}}